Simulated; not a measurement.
{"formula": "Rb4LaAc3S8", "space_group": "R-3m", "property": "spin–orbit splittings at the band edges", "method": {"name": "r²SCAN with spin–orbit coupling", "program": "dft", "known_error": "In our tests on 11 semiconductors with no atom heavier than tellurium, r²SCAN's split-off energies were typically 5% under the measured ones (in Carrier and Wei, arXiv:cond-mat/0403409), while its gaps are usually too narrow, and its spin splittings have had only one test against measurement (Sakano et al., arXiv:1205.3005)."}, "notes": ["The bands, and so the gap, were made self-consistent with spin–orbit coupling, with no atom moved.", "The crystal has an inversion, which with time reversal keeps every level twofold, so no band's spins are split.", "The remaining notes are on the crystal's structure and ground state.", "The gap in r²SCAN+rVV10 is typically 20 to 30% too narrow, by our tests."], "structure": {"cell": {"a": 8.803, "c": 22.858}, "sites": [["Rb", "3a", 0, 0, 0], ["Rb", "9e", 0.5, 0, 0], ["La", "3b", 0, 0, 0.5], ["Ac", "9d", 0.5, 0, 0.5], ["S", "6c", 0, 0, 0.236], ["S", "18h", 0.1634, 0.8366, 0.5681]], "relaxed_in": "r²SCAN+rVV10", "starting_structure": "a calculated one from the Alexandria database"}, "values": {"r²SCAN_gap_without_the_coupling_eV": 3.12, "r²SCAN_gap_with_the_coupling_eV": 3.05, "valence_top_at": "Γ", "conduction_bottom_at": "Γ", "valence_spin_splitting_meV": 0, "valence_spin_splitting_coefficient_α_eV_Å": 0, "conduction_spin_splitting_meV": 0, "conduction_spin_splitting_coefficient_α_eV_Å": 0}, "ground_state": {"method": "r²SCAN+rVV10", "program": "dft", "energy_above_hull_meV_per_atom": 3, "magnetic_order": "none"}, "notes_on_the_results": {"notes": ["Without the coupling, the conduction edge at Γ has three levels within 31 meV. With it, the second pair of levels there lies 33 meV higher than the first, and the third 38 meV higher. The closest fit to one threefold level has a split-off energy of 13 meV. That doesn't count as a value, since they may be unrelated f levels of Ac or La.", "Without the coupling, the valence edge isn't a threefold level that lies clear of the other bands, so it gets no split-off energy."]}, "run_times": {"this_property": ["r²SCAN single point, 2 runs (16 atoms): 20 s (25 k-points) and 40 s (108 k-points) on 4 vCPUs (Intel Xeon).", "r²SCAN single point with band energies (16 atoms, 25 k-points, bands at 35 k-points): 15 s on 16 vCPUs (Intel Xeon).", "r²SCAN single point with band energies (16 atoms, 25 k-points, bands at 3 k-points): 16 s on 4 vCPUs (Intel Xeon).", "r²SCAN+SOC single point with band energies (16 atoms, 25 k-points, with a search for the band edges over many further k-points): 4.2 min on 16 vCPUs (AMD EPYC).", "Together these used 76 vCPU-minutes."]}}